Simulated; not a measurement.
{"formula": "Pd2MnSn", "space_group": "Fm-3m", "property": "relaxed structure and ground state", "method": {"name": "HSEsol", "program": "dft", "in_general": "The crystal is relaxed with density functional theory in a plane-wave PAW code, using HSEsol, a hybrid of PBEsol with a quarter of exact exchange at short range, with spin. DFT starts from a learned potential's guess (PET-MAD or PET-OMat) where that lies near the starting structure, and from the starting structure too where the guess goes far. A few collinear magnetic orders are tried wherever a moment survives, and the relaxation keeps the starting symmetry unless such an order lowers it. All this is at 0 K, for perfectly ordered crystals, without zero-point energy, spin–orbit coupling, a Hubbard U or long-range dispersion forces. Here r²SCAN relaxes each crystal first and searches its magnetic orders. HSEsol then relaxes it again on a coarser k-mesh, and its energy is corrected to the usual mesh by the change that r²SCAN shows between the two. In HSE06, where we tested it, that leaves an error of about 2 meV per atom in an insulator, and up to 20 in a metal. Where both functionals give a crystal no moments and a gap of over 0.15 eV, and r²SCAN shows that the coarser mesh displaces its structure, that is corrected in the same way.", "caveats": ["In a magnetic alloy or element, HSEsol has several states of the d orbitals, and one of lower symmetry may lie below this one. In our tests in HSE06 one did in four of eight such metals, by 0.04 to 0.21 eV per atom. Opposed spins can themselves lower the symmetry and reach such a state, so the difference between the two orders may be off by as much.", "HSEsol keeps HSE06's screening length, which HSE06's authors chose partly by its agreement with 13 solids' measured band gaps."]}, "notes": ["In a magnetic alloy or element, HSEsol has several states of the d orbitals, and one of lower symmetry may lie below this one. In our tests in HSE06 one did in four of eight such metals, by 0.04 to 0.21 eV per atom. Opposed spins can themselves lower the symmetry and reach such a state, so the difference between the two orders may be off by as much.", "HSEsol began from r²SCAN's result, and ran on a coarser k-mesh. Its energy is corrected to the usual mesh by the change that r²SCAN shows between the two, which in a metal leaves it uncertain by 5 to 20 meV per atom."], "values": {"volume_Å3_per_atom": 16.04, "density_g_per_cm3": 10.0, "formation_energy_eV_per_atom": -0.746, "band_gap_eV": 0.0, "magnetic_order": "ferromagnetic", "net_spin_moment_μB_per_formula_unit": 4.56, "largest_atomic_spin_moment_μB": 4.37}, "structure": {"cell": {"a": 6.355}, "sites": [["Pd", "8c", 0.25, 0.25, 0.25], ["Mn", "4a", 0, 0, 0], ["Sn", "4b", 0.5, 0.5, 0.5]], "relaxed_in": "HSEsol", "starting_structure": "a measured one from the Crystallography Open Database", "before_relaxation": {"space_group": "Fm-3m", "cell": {"a": 6.383}, "sites": [["Pd", "8c", 0.25, 0.25, 0.25], ["Mn", "4a", 0, 0, 0], ["Sn", "4b", 0.5, 0.5, 0.5]]}}, "measured": ["Measured at an unlisted temperature: a = 6.383 Å (Physica Status Solidi, Sectio A: Applied Research 3, 959, 1970; COD 1538726). The relaxed volume is 1.3% smaller."], "notes_on_the_results": {"notes": ["Relaxed Pd₂MnSn: space group Fm-3m, 4 atoms in the primitive cell, 16.04 Å³ per atom, 10.00 g/cm³", "Neighbours: Pd has 4 Sn at 2.75 Å, 4 Mn at 2.75 Å and 6 Pd at 3.18 Å. Mn has 8 Pd at 2.75 Å and 6 Sn at 3.18 Å. Sn has 8 Pd at 2.75 Å and 6 Mn at 3.18 Å.", "Formation energy: −0.746 eV per atom, from fcc Pd (space group Fm-3m, ferromagnetic in the lowest state that our search found in HSEsol, unlike the real metal), antiferromagnetic δ-Mn (space group Im-3m, not its usual form) and grey Sn (space group Fd-3m).", "Magnetism: ferromagnetic, with a net moment of 4.56 μB per formula unit (μ₀M = 0.828 T). The moments within atomic spheres, whose radii are about 0.4 of each atom's shortest bond and so grow with it, are Pd 0.08, Mn 4.37, Sn −0.03 μB. r²SCAN searched the magnetic orders from five collinear starts, and its best with opposed spins was then relaxed in HSEsol too. In HSEsol that lies 17.3 meV per Mn above parallel spins, give or take 80 on these k-meshes, which is too little to rank them. In r²SCAN itself, the best order with opposed spins lies 39 meV per Mn above parallel spins.", "r²SCAN had relaxed the crystal to 16.30 Å³ per atom.", "Band gap (HSEsol): none, so it is a metal."]}, "run_times": {"this_calculation": ["r²SCAN single point, 9 runs (spin-polarised): from 4 s (4 atoms, 8×8×8 k-mesh, light settings) to 21 s (16 atoms, 128 k-points, light settings) on 4 vCPUs, summing to 87 s.", "r²SCAN single point, 3 runs (spin-polarised): from 9 s (8 atoms, 864 k-points) to 35 s (16 atoms, 1,024 k-points) on 16 vCPUs, summing to 58 s.", "r²SCAN relaxation, 3 runs (4 atoms, spin-polarised, 4 steps): from 7 s (8×8×8 k-mesh) to 25 s (16×16×16 k-mesh) on 4 vCPUs, summing to 42 s.", "r²SCAN relaxation (8 atoms, 256 k-points, spin-polarised, 5 steps): 8 s on 16 vCPUs (AMD EPYC).", "HSEsol single point, 4 runs (spin-polarised): from 79 s (4 atoms, 8×8×8 k-mesh) to 3.5 min (8 atoms, 256 k-points) on 16 vCPUs, summing to 8.2 min.", "HSEsol relaxation, 2 runs (spin-polarised): 2.4 min (4 atoms, 8×8×8 k-mesh, 4 steps) and 11 min (8 atoms, 256 k-points, 5 steps) on 16 vCPUs (AMD EPYC).", "Together these used 6.3 vCPU-hours."]}}